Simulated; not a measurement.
{"formula": "Cu2GeTe3", "space_group": "Imm2", "property": "electron–phonon coupling and superconductivity", "method": {"name": "An attempt at harmonic phonons and their coupling to the electrons by linear response in r²SCAN, without spin–orbit coupling, and then at the isotropic Eliashberg equations, with an assumed μ* of 0.13, the conventional value (arXiv:cond-mat/9604124), which we take at the phonons' root mean square energy", "program": "dft"}, "notes": ["The second relaxation and the linear response have no dispersion forces.", "The remaining notes are on the crystal's structure and ground state.", "r²SCAN+rVV10 puts Cu's and Ag's filled d levels too high, so such a compound's gap is typically 0.6 to 1.1 eV too narrow, and can close."], "caution": "Some of these results are doubtful; see the notes after them.", "structure": {"cell": {"a": 4.272, "b": 12.591, "c": 5.883}, "sites": [["Cu", "4d", 0, 0.3326, 0], ["Ge", "2a", 0, 0, 0.0245], ["Te", "2b", 0, 0.5, 0.2434], ["Te", "4d", 0, 0.1729, 0.2673]], "relaxed_in": "r²SCAN+rVV10", "starting_structure": "a calculated one from the Materials Project"}, "values": {"electron_phonon_coupling_lambda": null, "superconducting_temperature_K": null}, "ground_state": {"method": "r²SCAN+rVV10", "program": "dft", "energy_above_hull_meV_per_atom": 15, "magnetic_order": "none"}, "notes_on_the_results": {"notes": ["No value is given. It is a semimetal or a poor metal, with a plasma energy of 1.5 eV in r²SCAN, whose few carriers depend too much on the functional and the mesh.", "λ isn't converged: on half as many points along each axis of the mesh for the Fermi surface, it differs by 155%. The run's numbers follow all the same. They may be far off.", "The DFT code relaxed the crystal again in r²SCAN, where its volume is 1.7% larger. Linear response gave its harmonic phonons and their coupling to the electrons, on a mesh that stands for a supercell 13 Å wide. The electrons' smearing of 0.4 eV, with which the phonons were calculated, can hide a weak charge-density wave. For the sums over the Fermi surface, the phonons and their coupling were interpolated onto a much denser mesh.", "Coupling: λ = 0.19, with 0.18 states per eV per atom at r²SCAN's Fermi level. The phonons that couple have a logarithmic mean of 8.4 meV and a root mean square of 14.4 meV, so λ⟨ω²⟩ = 39 meV². That product goes inversely as the mass of the atoms that move, so it weighs light atoms most, and compares the strength of scattering only between crystals of like masses. The highest phonon is 28.3 meV.", "Phonons under 7.6 meV give half of λ. By wavevector, the 6% of the zone that couples most strongly gives half. The three lowest of the 18 branches give 36%. By the atoms that move, Cu gives 0.05, Ge gives 0.04 and Te gives 0.10.", "Transition: the isotropic Eliashberg equations give none down to 0.1 K with an assumed repulsion of μ* = 0.13, or even 0.10.", "The coupling makes the electrons 1 + λ = 1.19 times as heavy, and with that their heat capacity over the temperature is γ = 2.97 mJ/(mol K²) per formula unit. The bands alone give a plasma energy of E = 1.5 eV and a Fermi speed of v = 0.35 × 10⁶ m/s, in the mean over directions. With no isotropic transition, no gap, penetration depth or coherence length is given.", "With an eighth of the points on the mesh for the Fermi surface, λ comes out 155% higher. That is usually mostly the coarser mesh's own error, and no error bar. The full mesh's density of states is within 3% of the converged one. The phonons' own mesh wasn't refined. The phonons were calculated directly at none of the wavevectors that would double the primitive cell, so an instability there could be missed."], "on_the_method": {"known_error": "In our tests on 39 superconductors it gave 0.3 to 5.5 times the measured transition temperature, and typically 1.3 times, on 20 its λ was typically 1.5 times the value inferred from experiment, and a few metals that hardly superconduct, or don't, got transitions of up to 12 K. Those runs had passed the checks that this one failed."}}, "run_times": {"this_property": ["r²SCAN single point, 2 runs (6 atoms): 8 s (64 k-points) and 13 s (540 k-points) on 4 vCPUs (AMD EPYC).", "r²SCAN relaxation (6 atoms, 243 k-points, 5 steps): 21 s on 4 vCPUs (AMD EPYC).", "r²SCAN DFPT electron–phonon coupling with its ground state, Boltzmann resistivity and Eliashberg equations (6 atoms, 243 k-points, 9-point q-mesh, 4,608-point fine k- and q-mesh): 44 min on 60 vCPUs (Intel Xeon).", "Together these used 44 vCPU-hours."]}}